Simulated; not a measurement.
{"formula": "Na3PS4", "space_group": "P-42_1c", "property": "Pockels effect", "method": {"name": "r²SCAN perturbation theory for χ⁽²⁾, the Raman tensors, the Born charges and the vibrations at Γ, in a clamped cell at 0 K and at low optical frequency", "program": "The DFT code, with our own scripts for combining those by Veithen, Gonze and Ghosez's formula", "known_error": "In our tests on ten bulk crystals with gaps over 1.5 eV in r²SCAN, a main entry was typically 16% from the measured one and 0.6 to 1.3 times it, but three or four times off against films of AlN and GaN, and other entries were rougher."}, "notes": ["r is in Voigt's notation, with x, y and z along a, b and c. Symmetry gives the entries that aren't listed, and all change sign in the inverted crystal.", "Each largest value is over all polarisations of the light and directions of the field. The field's sense, which isn't given, is the one that makes r positive, and its parts' signs follow that.", "A field E changes the refractive index n by −n³rE/2.", "A direction in square brackets is a lattice vector's.", "The remaining notes are on the crystal's structure and ground state.", "The gap in r²SCAN is typically 20 to 30% too narrow, by our tests."], "structure": {"cell": {"a": 6.925, "c": 7.114}, "sites": [["Na", "2a", 0, 0, 0], ["Na", "4d", 0, 0.5, 0.0844], ["P", "2b", 0, 0, 0.5], ["S", "8e", 0.151, 0.1914, 0.3349]], "relaxed_in": "r²SCAN", "starting_structure": "a measured one from the Crystallography Open Database"}, "values": {"largest_r_pm_per_V": 2.62, "largest_n3r_pm_per_V": 19.9, "largest_n3r_over_the_permittivity_along_the_field_pm_per_V": 2.22, "of_the_largest_r": {"light_polarised": "at θ = 65° from z and φ = 45° from x", "field": "at θ = 37° from z and φ = 45° from x", "electrons_part_pm_per_V": 2.74, "ions_part_pm_per_V": -0.12, "clamped_permittivity_along_the_field": 9.22, "vibrations_that_give_most": [{"frequency_cm-1": 271, "part_pm_per_V": 0.5, "kinetic_energy": "83% on S and 15% on P"}, {"frequency_cm-1": 283, "part_pm_per_V": 0.35, "kinetic_energy": "82% on S and 13% on P"}, {"frequency_cm-1": 526, "part_pm_per_V": -0.26, "kinetic_energy": "63% on P and 37% on S"}]}, "of_the_largest_n3r_over_the_permittivity": {"light_polarised": "along [110]", "field": "along c", "refractive_index": 1.969, "r_pm_per_V": 2.56, "electrons_part_pm_per_V": 2.44, "ions_part_pm_per_V": 0.12, "clamped_permittivity_along_the_field": 8.78, "vibrations_that_give_most": [{"frequency_cm-1": 271, "part_pm_per_V": 0.76, "kinetic_energy": "83% on S and 15% on P"}, {"frequency_cm-1": 526, "part_pm_per_V": -0.4, "kinetic_energy": "63% on P and 37% on S"}]}, "r_pm_per_V": {"r63": 2.56, "r41": 2.05}, "electrons_parts_pm_per_V": {"r63": 2.44, "r41": 2.47}, "ions_parts_pm_per_V": {"r63": 0.12, "r41": -0.42}, "refractive_indices_for_light_polarised": {"across c": 1.969, "along c": 1.957}}, "ground_state": {"method": "r²SCAN", "program": "dft", "energy_above_hull_meV_per_atom": 0, "magnetic_order": "none"}, "notes_on_the_results": {"notes": ["The electrons' response keeps r²SCAN's own gap, which is about 2.7 eV on its k-mesh, though a mesh can miss the band edges. The cell is clamped, as above its acoustic resonances, so the part that a piezoelectric strain adds is left out.", "The product n³r is largest for about the same light and field as r.", "The remaining notes are on the crystal's structure and ground state.", "An estimate puts this formula's other structure higher. It rests on a stored DFT result in the DFT code's r²SCAN+rVV10, shifted by a fit to the scale of the DFT code's r²SCAN. Only the shift depends on a structure that a learned potential relaxed."]}, "run_times": {"this_property": ["r²SCAN DFPT Raman tensors and χ⁽²⁾ with their ground state (16 atoms, 4×4×4 k-mesh, further k-points of its own for the field's response): 45 s on 16 vCPUs (AMD EPYC).", "r²SCAN DFPT Γ-point phonons, permittivity and Born charges with their ground state (16 atoms, 48 k-points, further k-points of its own for the field's response): 53 s on 16 vCPUs (Intel Xeon).", "Together these used 26 vCPU-minutes."]}}